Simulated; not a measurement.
{"material": "amorphous Si₈₅Ge₉Al₆ oxide", "family": "silicate glasses and oxynitrides", "design": {"base": "Si", "second": "Ge", "second_percent": 9, "third": "Al", "third_percent": 6, "fourth": null, "fourth_percent": 0, "nitrogen": 0}, "nominal_atomic_percent": {"Al": 2.02, "Ge": 3.03, "O": 66.33, "Si": 28.62}, "method": "One cell of this glass, which learned potentials quenched from the melt and DFT then relaxed. One cell's values scatter about the glass's. Springs kept the hot anions from pairing. So fast a quench leaves more disorder than a real glass has, and the composition may really crystallise or unmix. VASP then calculated the cells in r²SCAN+rVV10 at one k-point, without spin. A cell counts as relaxed if no force is over 0.15 eV/Å. A learned potential proposes how the ions follow a strain or a field, and directions in which it slides are pinned. That can leave one cell's modulus a fifth too high. The moduli are Voigt's averages, an upper bound. Neighbours are counted within 1.32 times the cation's usual distance to its three nearest anions, and their means are over the cations. The mean bond length averages each kind of bond's median. The formation energy is from the elements' crystals and molecules, whose runs had their own cutoff and k-meshes, with no correction. The electrons' responses are plain r²SCAN's. The spectrum is of independent electrons on a finer mesh, with the empty bands raised by HSE06's shift. Tauc's line is fitted where α is 30,000 to 100,000 per cm, and no gap is given where it ends well below the cells' lowest transitions. The index is at 633 nm, from ε∞ in a finite field, with that spectrum's dispersion.", "check_against_measurements": {"summary": "Against measurements on dense films and bulk glasses of oxides and oxynitrides, this method's mean error, and its root-mean-square error in a change, were: density 1% low and 5% (45 cases); Young's modulus 18% low and 21% (29 cases); index 1% high and 3% (34 cases); dielectric constant κ 3% low and 37% (76 cases); Tauc gap 13% low and 23% (31 cases, and 1 with no value). Over amorphous materials of all sorts, they were 1% high and 2% for 50 bond lengths, and 1% high and 13% for 53 coordination numbers. No formation energy or thermal conductivity was compared.", "properties": {"density": {"bar": "met", "least_change_taken_as_resolved": "12%"}, "Young's modulus": {"bar": "missed, with an error in a change of 21% (23% among films), against a bar of 11% and 64% for predicting no change", "least_change_taken_as_resolved": "26%"}, "refractive index": {"bar": "missed, with an error in a change of 4.1% among films, against a bar of 3.5% and 19% for predicting no change", "least_change_taken_as_resolved": "7%"}, "dielectric constant κ": {"bar": "missed, with an error in a change of 37% (45% among films), against a bar of 15% and 90% for predicting no change", "least_change_taken_as_resolved": "57%"}, "Tauc gap": {"bar": "missed, with an error in a change of 23%, against a bar of 9% and 39% for predicting no change", "least_change_taken_as_resolved": "26%"}, "mean bond length": {"bar": "missed, with an error in a change of 2.7% among films, against a bar of 2% and 22% for predicting no change", "least_change_taken_as_resolved": "4%"}, "mean coordination number": {"bar": "missed, with an error in a change of 13% (15% among films), against a bar of 10% and 69% for predicting no change", "least_change_taken_as_resolved": "17%"}}}, "atoms_in_the_cell": {"Al": 2, "Ge": 3, "O": 65, "Si": 28}, "density_g_per_cm3": 2.33, "youngs_modulus_gpa": 44.539, "mean_coordination": 4.0, "mean_bond_length_angstrom": 1.637, "formation_energy_ev_per_atom": -2.845, "bulk_modulus_gpa": 28.435, "shear_modulus_gpa": 17.974, "failures": [], "structure_from_the_learned_potential": {"cubic_cell_side_angstrom": 11.48, "positions_angstrom": {"Al": [[10.063, 3.955, 3.682], [2.166, 7.47, 3.613]], "Ge": [[2.324, 0.012, 7.671], [5.317, 0.066, 7.037], [8.589, 1.135, 3.783]], "O": [[8.153, 7.456, 2.677], [10.951, 9.153, 5.754], [2.537, 5.799, 4.601], [7.056, 7.956, 8.408], [9.94, 11.467, 10.267], [8.368, 0.414, 2.177], [10.334, 9.783, 8.297], [1.393, 1.365, 8.22], [8.972, 0.067, 5.079], [2.489, 4.062, 2.626], [5.724, 1.391, 8.071], [9.397, 2.104, 0.084], [7.998, 1.643, 9.378], [4.701, 2.621, 2.453], [5.041, 2.721, 11.279], [7.734, 9.485, 4.273], [3.922, 3.612, 4.787], [6.845, 4.484, 5.132], [3.669, 0.365, 6.607], [9.779, 8.776, 10.635], [0.822, 1.974, 10.818], [0.921, 10.996, 4.139], [9.291, 5.104, 2.7], [7.099, 2.489, 1.322], [7.911, 10.184, 9.439], [7.662, 2.774, 7.018], [3.697, 3.943, 9.341], [9.514, 2.417, 2.767], [11.427, 6.762, 10.14], [2.98, 1.034, 0.391], [7.99, 9.88, 6.899], [1.008, 6.436, 2.809], [7.411, 5.755, 7.298], [9.35, 3.516, 5.191], [7.035, 7.128, 5.118], [5.694, 8.328, 3.229], [1.947, 8.48, 10.076], [5.264, 5.312, 10.901], [10.491, 2.298, 9.088], [3.291, 7.932, 2.416], [7.296, 2.106, 4.412], [9.74, 6.672, 0.649], [0.556, 7.857, 7.835], [6.289, 11.322, 5.592], [0.833, 0.757, 1.809], [6.316, 3.653, 9.16], [2.966, 10.678, 9.055], [5.601, 10.113, 8.009], [1.325, 10.495, 6.711], [0.266, 4.135, 3.967], [1.204, 10.817, 11.044], [5.075, 5.896, 2.146], [1.856, 8.651, 4.788], [9.468, 7.49, 7.257], [3.684, 10.021, 0.012], [1.123, 3.842, 8.911], [3.075, 10.932, 2.44], [2.519, 1.65, 3.704], [5.327, 0.434, 1.166], [2.773, 4.575, 6.954], [7.413, 5.658, 0.876], [2.258, 6.175, 8.974], [5.498, 7.674, 0.639], [8.864, 6.46, 9.579], [4.883, 5.848, 6.031]], "Si": [[1.448, 5.03, 3.416], [8.668, 6.21, 1.764], [3.58, 4.961, 5.619], [8.236, 6.875, 8.136], [7.723, 10.536, 5.471], [5.074, 3.893, 10.173], [9.515, 10.034, 9.67], [5.529, 2.068, 1.188], [3.427, 2.961, 3.374], [7.807, 3.247, 5.483], [9.452, 1.513, 10.04], [9.936, 7.151, 10.622], [0.627, 2.354, 9.243], [1.379, 0.799, 0.271], [10.688, 8.576, 7.258], [6.95, 2.384, 8.395], [2.48, 4.642, 8.544], [8.584, 1.879, 1.43], [4.79, 7.551, 2.139], [5.87, 6.061, 0.696], [1.167, 7.328, 9.248], [7.173, 8.055, 3.798], [7.089, 9.539, 8.218], [0.914, 9.822, 5.3], [1.827, 0.329, 3.064], [6.52, 5.837, 5.923], [2.45, 9.957, 10.413], [3.839, 11.277, 1.033]]}}, "structure_relaxed_by_dft": {"cubic_cell_side_angstrom": 11.435, "positions_angstrom": {"Al": [[10.045, 3.913, 3.698], [2.136, 7.464, 3.596]], "Ge": [[2.304, 0.05, 7.617], [5.28, 0.034, 7.002], [8.586, 1.084, 3.753]], "O": [[8.137, 7.413, 2.666], [10.856, 9.143, 5.726], [2.536, 5.804, 4.576], [7.021, 7.878, 8.391], [9.87, 11.426, 10.245], [8.396, 0.378, 2.135], [10.27, 9.731, 8.286], [1.405, 1.426, 8.155], [8.973, 0.073, 5.1], [2.489, 4.074, 2.591], [5.662, 1.325, 8.094], [9.398, 2.132, 0.077], [7.943, 1.66, 9.356], [4.7, 2.634, 2.431], [5.064, 2.666, 11.214], [7.749, 9.458, 4.252], [3.915, 3.617, 4.758], [6.819, 4.447, 5.077], [3.644, 0.357, 6.527], [9.717, 8.728, 10.621], [0.833, 2.019, 10.756], [0.879, 10.997, 4.131], [9.258, 5.046, 2.712], [7.108, 2.467, 1.335], [7.837, 10.127, 9.422], [7.557, 2.694, 6.954], [3.635, 3.907, 9.338], [9.527, 2.384, 2.77], [11.402, 6.749, 10.096], [2.978, 1.051, 0.409], [7.954, 9.809, 6.888], [0.987, 6.423, 2.788], [7.403, 5.678, 7.266], [9.309, 3.462, 5.19], [7.057, 7.096, 5.113], [5.685, 8.301, 3.25], [1.936, 8.491, 9.999], [5.22, 5.266, 10.893], [10.436, 2.282, 9.017], [3.28, 7.912, 2.412], [7.271, 2.063, 4.336], [9.733, 6.606, 0.663], [0.555, 7.828, 7.772], [6.286, 11.283, 5.573], [0.809, 0.789, 1.792], [6.244, 3.653, 9.078], [2.978, 10.698, 9.005], [5.538, 10.008, 7.947], [1.271, 10.476, 6.701], [0.286, 4.12, 3.988], [1.198, 10.818, 10.971], [5.07, 5.868, 2.183], [1.807, 8.643, 4.765], [9.425, 7.437, 7.228], [3.673, 9.994, 0.005], [1.073, 3.888, 8.851], [3.037, 10.894, 2.44], [2.502, 1.672, 3.681], [5.325, 0.417, 1.195], [2.776, 4.561, 6.925], [7.39, 5.61, 0.88], [2.285, 6.185, 8.923], [5.489, 7.636, 0.659], [8.842, 6.398, 9.557], [4.883, 5.84, 6.003]], "Si": [[1.445, 5.024, 3.398], [8.648, 6.154, 1.77], [3.576, 4.962, 5.592], [8.21, 6.804, 8.114], [7.718, 10.491, 5.468], [5.034, 3.862, 10.136], [9.444, 9.988, 9.657], [5.541, 2.048, 1.191], [3.423, 2.97, 3.344], [7.755, 3.189, 5.435], [9.404, 1.521, 9.995], [9.909, 7.107, 10.594], [0.611, 2.387, 9.181], [1.373, 0.838, 0.259], [10.625, 8.544, 7.226], [6.876, 2.354, 8.36], [2.462, 4.642, 8.509], [8.599, 1.868, 1.424], [4.782, 7.524, 2.159], [5.847, 6.019, 0.719], [1.176, 7.322, 9.189], [7.176, 8.028, 3.794], [7.033, 9.463, 8.194], [0.865, 9.816, 5.28], [1.797, 0.354, 3.05], [6.52, 5.796, 5.889], [2.451, 9.959, 10.35], [3.829, 11.235, 1.046]]}}, "run_times": ["melt and quench on the learned potential PET-MAD-S 1.6 (with VASP's single points, to correct its pressure), 6 runs (98 to 101 atoms): 5,626 to 8,913 s each on 4 vCPUs (AMD EPYC).", "r²SCAN+rVV10 relaxation in VASP, 6 runs (98 to 101 atoms): 393 to 1,511 s each on 16 vCPUs (AMD EPYC, Intel Xeon).", "r²SCAN response to a field in VASP, 4 runs (98 to 101 atoms): 1,288 to 2,755 s each on 16 vCPUs (AMD EPYC).", "r²SCAN+rVV10 force constants in VASP, 4 runs (98 to 101 atoms): 992 to 1,789 s each on 16 vCPUs (AMD EPYC, Intel Xeon).", "r²SCAN+rVV10 elastic constants in VASP, 6 runs (98 to 101 atoms): 1,671 to 3,699 s each on 16 vCPUs (AMD EPYC, Intel Xeon).", "HSE06 levels in VASP, 4 runs (98 to 101 atoms): 184 to 210 s each on 16 vCPUs (AMD EPYC).", "r²SCAN optical spectrum in VASP, 4 runs (98 to 101 atoms): 548 to 1,084 s each on 16 vCPUs (AMD EPYC).", "r²SCAN response to a field in VASP (again, by damped steps, as the Born charges had missed their sum rule), 2 runs (101 atoms): 2,436 to 3,409 s each on 16 vCPUs (AMD EPYC)."]}